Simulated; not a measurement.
{"formula": "NiGaGe", "space_group": "F-43m", "property": "orbital make-up of the electronic states", "method": {"name": "r²SCAN, with Löwdin's projections of the states", "program": "our DFT code", "known_error": "In our tests on 61 crystals, our DFT code and VASP agreed within 0.05 eV on a centre and 1 point on a share nine times in ten, but another choice of orbitals often changes a share by 10 to 60% of itself, and typically moves a centre by 0.1 eV, or by 0.3 for an early metal's d and 0.7 for a metal's p."}, "notes": ["Our DFT code projects the states on free atoms' orbitals, made orthogonal by Löwdin's method, and our own script averages over energy, so counts and shares are approximate.", "A shell's centre is the mean energy of the middle 80% of its filled states, over all its element's atoms, and its marks are the means around their 10% and 90% points. Its count includes its share of the bonds, so a formally empty shell has one too.", "Energies are from the Fermi level, and states are counted down to −12 eV, or −17 for Ga 4s, Ga 4p, Ge 4s and Ge 4p. A shell may have gaps between its marks, so its centre is a mean and needn't be a level. Weight in a distant band can pull a mark far out, and the centre too.", "Densities of states are of both spins, and are converged to about 5%, except beside narrow peaks and in dips. Those at the Fermi level are averaged over about 0.1 eV, so beside a steep edge they take in its tail.", "The rest of the states lies in shells that aren't named, such as most elements' outer s, or in no orbital, as between the atoms. Most metals' empty p shells aren't projected on, so their neighbours' counts and shares take in part of that weight."], "values": {"filled_shells": {"Ni 3d": {"electrons_per_atom": 8.9, "centre_eV": -2.43, "lower_mark_eV": -4.0, "upper_mark_eV": -1.2}, "Ga 4s": {"electrons_per_atom": 1.2, "centre_eV": -6.88, "lower_mark_eV": -10.8, "upper_mark_eV": -2.7}, "Ga 4p": {"electrons_per_atom": 2.1, "centre_eV": -4.49, "lower_mark_eV": -10.4, "upper_mark_eV": -0.9}, "Ge 4s": {"electrons_per_atom": 1.3, "centre_eV": -8.94, "lower_mark_eV": -11.5, "upper_mark_eV": -3.7}, "Ge 4p": {"electrons_per_atom": 2.8, "centre_eV": -3.95, "lower_mark_eV": -7.9, "upper_mark_eV": -0.8}}, "states_at_the_fermi_level_per_eV_per_atom": 0.33, "mean_states_per_eV_per_atom_in_ranges_from_the_fermi_level": {"−1.5 to 0 eV": 0.53, "−0.3 to 0 eV": 0.36, "0 to 0.3 eV": 0.31, "0 to 1.5 eV": 0.27}, "shares_at_the_fermi_level_percent": {"Ge 4p": 32, "Ni 3d": 29, "Ga 4p": 21, "Ge 4s": 7, "Ga 4s": 6, "the rest": 6}, "states_at_the_fermi_level_per_eV_per_atom_of_its_element": {"Ni 3d": 0.29, "Ga 4s": 0.056, "Ga 4p": 0.2, "Ge 4s": 0.07, "Ge 4p": 0.32}}, "structure": {"cell": {"a": 5.624}, "sites": [["Ni", "4a", 0, 0, 0], ["Ga", "4c", 0.25, 0.25, 0.25], ["Ge", "4d", 0.75, 0.75, 0.75]], "relaxed_in": "r²SCAN", "starting_structure": "a calculated one from the Open Quantum Materials Database"}, "ground_state": {"method": "r²SCAN", "program": "our DFT code", "energy_above_hull_meV_per_atom": 30, "magnetic_order": "none"}, "notes_on_the_results": {"notes": ["Within 1.5 eV of the Fermi level the density of states, per eV and atom and averaged over about 0.1 eV, is highest (0.78) at −1.35 eV. Within 1.5 eV of the Fermi level it is lowest (0.25) at +0.35 eV."]}, "run_times": {"this_property": ["Our DFT code, r²SCAN single point with density of states (3 atoms, 11×11×11 k-mesh, 20×20×20 k-mesh for the density of states): 20 s on 4 vCPUs (Intel Xeon)."]}}